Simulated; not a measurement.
{"formula": "EuI2·2H2O", "space_group": "C2/c", "property": "refractive index and optical absorption", "method": {"name": "r²SCAN by independent particles, moved to HSE06's gap, without excitons, local fields, phonons or spin–orbit coupling", "program": "dft", "known_error": "We have no test on magnets, and in our tests on 54 other crystals with direct gaps over 1.2 eV, it missed the refractive index measured below the gap by 3% on average."}, "notes": ["Spin–orbit coupling, which is left out, narrows the band gap by an estimated 0.27 eV, and may move the onsets by as much.", "The onsets share the error of HSE06's gap. In our tests on three rock-salt chalcogenides of divalent europium, HSE06's gap was 1 to 1.5 eV narrower than the measured one, and we have no test on its other compounds.", "The remaining notes are on the crystal's structure and ground state.", "r²SCAN can make the volume of a compound of divalent Eu 5% too small.", "r²SCAN puts europium's filled 4f states too high, so the real gap may be much wider than r²SCAN's.", "With spin–orbit coupling a gap in r²SCAN is usually too narrow, so it needn't be nearer the real one than the gap without.", "r²SCAN can choose the wrong magnetic order, or give one to a crystal that really has none."], "caution": "Some of these results are doubtful; see the notes after them.", "values": {"refractive_index_at_long_wavelengths": 1.82, "electronic_permittivity": 3.32, "refractive_index_at_589_nm": 1.86, "refractive_index_at_589_nm_by_polarisation": {"nearly perpendicular to the ab plane": 1.79, "along b": 1.89, "at 4° from a": 1.9}, "birefringence_at_long_wavelengths": 0.102, "birefringence_at_589_nm": 0.11, "abbe_number": 31, "onset_of_direct_absorption_at_1_per_μm_eV": 4.04, "onset_above_band_gap_eV": 0.5, "onset_of_direct_absorption_at_10_per_μm_eV": 4.47, "direct_absorption_at_589_nm_per_μm": 0, "efficiency_of_an_ideal_solar_cell_0.5_μm_thick_by_direct_absorption_percent": 0.0}, "structure": {"cell": {"a": 10.207, "b": 7.496, "c": 8.435, "beta": 96.83}, "sites": [["Eu", "4e", 0, 0.0957, 0.25], ["O", "8f", 0.0146, 0.1918, 0.9452], ["H", "8f", 0.0658, 0.2592, 0.5869], ["H", "8f", 0.0852, 0.2772, 0.9309], ["I", "8f", 0.1994, 0.4566, 0.3162]], "relaxed_in": "r²SCAN", "starting_structure": "a guess, made by putting other elements into another crystal's structure, and relaxing or resizing it with learned potentials"}, "ground_state": {"method": "r²SCAN", "program": "dft", "energy_above_hull_meV_per_atom": 0, "magnetic_order": "ferromagnetic", "kind_of_order_is_decided_in_this_method": false}, "notes_on_the_results": {"notes": ["Every transition is moved up by 2.03 eV, which makes the least direct gap 3.58 eV, as in HSE06. The band gap in HSE06 is 3.54 eV, and without phonons nothing is absorbed between the two.", "The transition across r²SCAN's least direct gap, at Γ, is forbidden or nearly so: its Kane energy 2|p|²/m is under 0.01 eV. The first transition at that point whose mean Kane energy is 1 eV or more lies 2.49 eV higher.", "Direct absorption that is under 1 per μm, but can still matter in a thick piece, begins at the least direct gap of 3.58 eV.", "The polarisations' onsets lie close together: their spread, from where one reaches 1 per μm to where all do, is 0.02 eV.", "Up to 11 eV, the mean ε₂, smoothed by 0.1 eV, has peaks of 0.87 at 4.6 eV and 6.5 at 8.8 eV.", "The shift exceeds the gap that it corrects, so the strength of the absorption near the edge is uncertain. Where that absorption is strong, the index is uncertain too, even at long wavelengths. In a magnet one shift for all transitions is crude, and those within an ion's own shell, which colour many such crystals, are missing. If p, d or f levels of I form a band edge, spin–orbit coupling mixes them, which can brighten a weak or forbidden transition, though not one that parity forbids. r²SCAN misplaces the f levels of Eu, so the transitions from or to them are unreliable.", "The remaining notes are on the crystal's structure and ground state.", "The magnetic order is undecided, since the lowest states are too close to rank with confidence.", "The gap depends on the order: in r²SCAN and on the same k-points, another state, with opposed spins and no net moment, has a gap that is 0.11 eV wider."]}, "run_times": {"this_property": ["HSE06 single point with band energies (18 atoms, 30 k-points, bands at 5 k-points, spin-polarised): 22 s on 16 vCPUs (AMD EPYC).", "r²SCAN single point with independent-particle optics (18 atoms, 128 k-points, 64-point k-mesh for the optics, 162 bands, k·p interpolation between the k-points, spin-polarised): 2.1 min on 16 vCPUs (Intel Xeon).", "r²SCAN single point with independent-particle optics (18 atoms, 128 k-points, 1 k-point for the optics, 52 empty bands, spin-polarised): 89 s on 16 vCPUs (Intel Xeon).", "Together these used 64 vCPU-minutes."]}}